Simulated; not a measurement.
{"material": "amorphous SiO₂/largely crystalline HfO₂ with an oxide layer of 50% Ag and 50% Dy", "family": "dipole layers between amorphous silica and largely crystalline hafnia", "design": {"dopant": "Ag", "codopant": "Dy", "share": 50}, "added_cations_1e14_per_cm2": {"Ag": 3.63, "Dy": 3.63}, "method": "Learned potentials made this structure. NEP89 quenched the two films, and PET-MAD relaxed them, and then, with every mass set to 25 u, melted the middle of the stack at 5000 K, held it at 3200 K for 4.5 ps, cooled it to 1400 K in 9 ps and then to 100 K, and relaxed it. r²SCAN in our DFT code at 500 eV (PAW, Γ point, dipole correction) then relaxed it for up to 12 steps, towards 0.12 eV/Å. Atoms tagged 0 stayed where the potentials put them, and those tagged 2 moved as one body. The undoped stacks' and crystalline oxides' values were calculated beforehand in our DFT code, with the same PAW files. A threshold shift is the vacuum step of a blank, which is the same stack with a layer of HfO₂, less this stack's. The learned potential is poor for open 4f shells, so it melted Y in place of Dy, and only the DFT relaxation tells the two apart. There Dy is trivalent, with its 4f electrons held in the core, so their levels are left out of the gap.", "check_against_measurements": "This method missed its check: for six elements, differences between mean shifts were 0.32 V off, where 0.25 was allowed and predicting no change gives 0.44. That supports a large change's direction, and not its size. The other quantities are unchecked. No measured shift was compared for Ag. Measured with Dy alone, in other stacks: about −0.25 V from a 1 nm cap, of which an unknown share reached the interface (Van Elshocht et al., Journal of Vacuum Science and Technology B 27, 209, 2009).", "limits": "There is no silicon channel, gate metal or fixed charge, and the layer was put at the interface by hand. The potentials have no explicit long-range electrostatics. PET-MAD's energies favour large dipoles more than r²SCAN's do, so it probably exaggerates differences between layers. The slab's free faces can set its gap. The melt's height is fixed by an assumed volume for each oxide, which the added thickness mostly repeats.", "note": "This is one small glass. Its step scatters from glass to glass by 0.6 to 1.2 V, depending on the layer, so only the mean of many is a prediction. A state's shares are as our DFT code divides it among the atoms, and another division would give other shares.", "caution": "Some of these results are doubtful; see the notes after them.", "zero_of_the_shifts": "The blank only adds HfO₂ to HfO₂, which should shift nothing, yet its vacuum step lies 0.26 ± 0.05 V from that of the stack with no layer, for an unknown cause. So the zero of these shifts is unsure by about that much, and those from the blank were mostly more negative than the measured ones.", "threshold_shift_of_all_cells_V": {"mean": -0.834, "standard_error": 0.084, "cells": 120, "mean_from_the_stack_with_no_layer": -0.566}, "r2SCAN": {"vacuum_step_hafnia_less_silica_eV": -1.152, "slab_gap_eV": 2.489, "highest_filled_state_shares": {"Si": 0.01, "O": 0.37, "Hf": 0.01, "Dy": 0.0, "Ag": 0.6}, "lowest_empty_state_shares": {"Si": 0.02, "O": 0.34, "Hf": 0.03, "Dy": 0.01, "Ag": 0.6}, "threshold_shift_V": -0.765, "largest_force_left_eV_per_angstrom": 0.829, "dopants": {"Ag": {"effective_coordination_number": 2.2, "oxygen_bond_angstrom": 2.161, "share_of_its_oxygens_on_Si": 0.5, "share_of_its_oxygens_on_Hf": 0.5}, "Dy": {"effective_coordination_number": 5.06, "oxygen_bond_angstrom": 2.235, "share_of_its_oxygens_on_Si": 0.3, "share_of_its_oxygens_on_Hf": 0.75}}, "Si_O_Si_bridges": 43, "oxygens_on_one_Si": 10, "O_O_bonds": 0}, "structure_from_the_learned_potentials": {"cell_angstrom": [10.5, 10.5, 28.0], "elements": "Si Si O O Si O Si O O O O O Si O O O Si O O O O Si O O Si O O O O O Si O O O O O O Si O O Si O O O Si O O O O O O Si O Si O O O Si O Si Si O Si Si Si Si Si O Si O Si O O O O Hf O Hf O O Hf O O Hf Hf Hf O Hf Hf O Hf O O O O O O O O Hf Hf O O O Hf Hf O Hf O O O O O Hf O O Hf Hf O O O Hf O O O O O Hf O O O Hf Hf O O O O Hf Hf Hf O O O O O O Dy O O O Ag O O Dy Dy Ag Dy Ag O Ag", "tags": "1110110010101001010011110011100110001110111001110010000001111010000001102221222211111211211112222121222122122211211222111121112111222122112121211111111111111111", "positions_angstrom": [[9.338, 8.79, 10.856], [10.1, 4.393, 11.297], [9.554, 7.652, 9.712], [8.092, 8.083, 7.488], [0.157, 2.671, 8.82], [9.019, 8.104, 12.241], [3.524, 4.917, 7.514], [3.116, 3.634, 6.569], [4.879, 8.333, 9.87], [4.098, 6.416, 5.022], [4.07, 2.812, 11.113], [0.769, 2.7, 5.593], [1.696, 9.711, 11.537], [2.774, 8.664, 5.992], [2.64, 6.227, 7.155], [7.594, 1.752, 9.436], [5.498, 5.743, 5.654], [0.315, 3.88, 9.917], [1.29, 6.825, 5.066], [4.812, 10.078, 5.586], [4.483, 0.277, 10.582], [4.743, 3.432, 9.741], [0.424, 5.628, 11.967], [2.466, 9.165, 10.207], [6.309, 0.128, 5.78], [5.06, 5.32, 7.161], [7.314, 9.263, 14.322], [6.818, 6.697, 10.443], [3.608, 4.422, 9.066], [6.863, 2.955, 7.223], [2.055, 2.389, 6.549], [5.099, 2.165, 8.798], [1.813, 8.701, 12.792], [10.346, 6.828, 7.407], [1.585, 2.335, 8.107], [8.13, 5.674, 8.501], [9.301, 1.157, 14.107], [8.663, 0.968, 10.322], [4.419, 1.286, 13.22], [6.619, 6.899, 5.598], [8.937, 2.32, 13.078], [10.083, 1.417, 9.663], [5.956, 8.116, 12.416], [3.594, 10.123, 8.021], [2.75, 7.057, 5.761], [8.55, 4.74, 10.951], [6.158, 4.233, 9.94], [8.306, 9.898, 10.253], [6.418, 1.572, 5.021], [9.166, 7.465, 5.166], [8.35, 1.537, 11.791], [3.431, 10.082, 6.415], [10.021, 4.987, 5.656], [7.791, 7.989, 5.881], [2.642, 0.963, 6.051], [6.151, 4.342, 5.047], [6.517, 0.387, 7.365], [5.479, 7.362, 11.057], [0.148, 9.748, 11.09], [3.89, 9.612, 9.586], [3.828, 1.273, 11.708], [9.66, 3.036, 7.576], [7.396, 5.287, 9.93], [9.029, 7.041, 8.327], [10.364, 6.546, 5.796], [6.956, 3.012, 5.59], [6.589, 1.735, 8.251], [8.534, 3.008, 5.194], [9.867, 3.431, 6.001], [10.129, 3.269, 12.497], [6.606, 7.879, 13.895], [7.341, 9.453, 5.328], [5.929, 7.48, 22.973], [8.322, 9.228, 20.966], [3.122, 0.479, 22.92], [7.694, 4.853, 15.144], [5.6, 2.229, 21.162], [9.738, 0.476, 21.451], [5.929, 0.48, 22.973], [3.072, 9.23, 20.964], [3.105, 5.626, 18.816], [7.699, 3.217, 13.706], [9.262, 9.362, 17.299], [0.322, 0.206, 17.797], [5.27, 3.885, 17.245], [7.073, 9.228, 22.55], [9.599, 0.417, 19.407], [8.359, 2.104, 18.906], [4.487, 7.479, 21.446], [1.365, 5.157, 18.127], [3.118, 9.523, 18.738], [0.559, 0.203, 15.846], [7.229, 0.898, 16.035], [5.6, 5.728, 21.161], [3.071, 2.23, 20.964], [0.68, 0.476, 22.976], [3.071, 5.732, 20.964], [9.183, 4.024, 19.19], [8.37, 3.98, 22.925], [0.121, 7.602, 16.75], [1.825, 5.726, 22.551], [5.929, 3.98, 22.975], [0.35, 9.228, 21.163], [9.445, 7.504, 19.306], [7.074, 5.728, 22.552], [1.824, 2.227, 22.551], [1.263, 6.728, 15.365], [7.074, 2.228, 22.552], [0.679, 3.977, 22.979], [3.12, 3.979, 22.919], [4.145, 5.616, 17.083], [4.359, 4.099, 19.157], [8.321, 2.23, 20.967], [8.772, 10.178, 15.316], [2.19, 0.783, 18.0], [3.121, 7.48, 22.922], [9.737, 7.477, 21.451], [4.488, 3.98, 21.447], [4.524, 0.344, 19.305], [9.503, 6.0, 17.153], [7.57, 6.519, 14.106], [8.305, 5.88, 18.792], [0.349, 5.727, 21.164], [9.735, 8.337, 15.12], [4.642, 1.973, 16.422], [1.304, 8.773, 17.998], [0.349, 2.227, 21.166], [5.76, 0.529, 17.621], [6.973, 5.172, 17.116], [4.134, 9.599, 17.015], [0.681, 7.477, 22.976], [1.826, 9.226, 22.55], [9.737, 3.977, 21.452], [9.518, 4.189, 15.386], [8.37, 7.479, 22.926], [8.37, 0.478, 22.924], [6.879, 7.283, 18.883], [7.985, 9.06, 18.884], [4.489, 0.48, 21.448], [0.155, 3.96, 16.997], [5.599, 9.23, 21.16], [6.618, 2.649, 18.078], [8.321, 5.731, 20.966], [6.661, 9.24, 17.34], [4.489, 6.15, 11.517], [3.898, 7.549, 19.062], [5.357, 7.554, 17.16], [9.897, 2.133, 17.532], [1.684, 3.152, 15.973], [5.377, 7.528, 14.937], [2.477, 5.825, 11.69], [5.744, 4.022, 15.145], [7.164, 0.428, 19.099], [2.545, 1.197, 15.849], [0.166, 7.414, 13.398], [4.859, 5.069, 13.392], [6.044, 1.892, 14.504], [1.776, 4.573, 14.236], [2.273, 0.734, 11.854], [3.26, 7.152, 14.598]]}, "structure_after_r2SCAN": {"cell_angstrom": [10.5, 10.5, 28.0], "elements": "Si Si O O Si O Si O O O O O Si O O O Si O O O O Si O O Si O O O O O Si O O O O O O Si O O Si O O O Si O O O O O O Si O Si O O O Si O Si Si O Si Si Si Si Si O Si O Si O O O O Hf O Hf O O Hf O O Hf Hf Hf O Hf Hf O Hf O O O O O O O O Hf Hf O O O Hf Hf O Hf O O O O O Hf O O Hf Hf O O O Hf O O O O O Hf O O O Hf Hf O O O O Hf Hf Hf O O O O O O Dy O O O Ag O O Dy Dy Ag Dy Ag O Ag", "tags": "1110110010101001010011110011100110001110111001110010000001111010000001102221222211111211211112222121222122122211211222111121112111222122112121211111111111111111", "positions_angstrom": [[9.456, 8.846, 10.81], [10.214, 4.504, 11.176], [9.531, 7.678, 9.691], [8.092, 8.083, 7.488], [0.176, 2.745, 8.817], [9.209, 8.233, 12.225], [3.524, 4.917, 7.514], [3.116, 3.634, 6.569], [5.118, 8.443, 9.548], [4.098, 6.416, 5.022], [4.096, 2.842, 11.087], [0.769, 2.7, 5.593], [1.782, 9.703, 11.447], [2.774, 8.664, 5.992], [2.64, 6.227, 7.155], [7.552, 1.752, 9.466], [5.498, 5.743, 5.654], [0.401, 4.055, 9.76], [1.29, 6.825, 5.066], [4.812, 10.078, 5.586], [4.573, 0.306, 10.584], [4.753, 3.45, 9.711], [0.406, 5.81, 11.814], [2.715, 9.034, 10.286], [6.309, 0.128, 5.78], [5.06, 5.32, 7.161], [7.355, 9.645, 13.832], [6.913, 6.678, 10.469], [3.617, 4.441, 9.066], [6.863, 2.955, 7.223], [2.055, 2.389, 6.549], [5.093, 2.184, 8.765], [1.796, 8.758, 12.747], [10.346, 6.828, 7.407], [1.585, 2.335, 8.107], [8.13, 5.674, 8.501], [9.554, 1.289, 14.013], [8.654, 1.074, 10.387], [4.319, 1.43, 13.221], [6.619, 6.899, 5.598], [9.186, 2.458, 13.002], [10.068, 1.586, 9.768], [5.968, 8.412, 12.075], [3.594, 10.123, 8.021], [2.75, 7.057, 5.761], [8.608, 4.698, 10.898], [6.164, 4.238, 9.982], [8.398, 9.99, 10.34], [6.418, 1.572, 5.021], [9.166, 7.465, 5.166], [8.296, 1.699, 11.842], [3.431, 10.082, 6.415], [10.021, 4.987, 5.656], [7.791, 7.989, 5.881], [2.642, 0.963, 6.051], [6.151, 4.342, 5.047], [6.517, 0.387, 7.365], [5.565, 7.498, 10.807], [0.324, 9.728, 10.819], [4.016, 9.652, 9.542], [3.843, 1.316, 11.657], [9.66, 3.036, 7.576], [7.434, 5.261, 9.922], [9.029, 7.041, 8.327], [10.364, 6.546, 5.796], [6.956, 3.012, 5.59], [6.589, 1.735, 8.251], [8.534, 3.008, 5.194], [9.867, 3.431, 6.001], [10.36, 3.278, 12.253], [6.649, 8.243, 13.535], [7.341, 9.453, 5.328], [6.279, 8.058, 22.541], [8.671, 9.806, 20.534], [3.471, 1.057, 22.488], [7.962, 5.296, 14.821], [5.95, 2.807, 20.73], [10.088, 1.054, 21.019], [6.278, 1.058, 22.541], [3.422, 9.808, 20.531], [3.431, 6.166, 18.41], [8.098, 3.51, 13.66], [9.686, 10.042, 16.947], [0.759, 0.903, 17.245], [5.563, 4.361, 16.889], [7.423, 9.806, 22.118], [10.025, 1.084, 18.957], [8.744, 2.674, 18.47], [4.837, 8.057, 21.014], [1.732, 5.524, 17.771], [3.445, 10.125, 18.331], [1.2, 0.636, 15.385], [7.303, 1.438, 15.507], [5.95, 6.306, 20.729], [3.421, 2.808, 20.532], [1.029, 1.054, 22.544], [3.421, 6.31, 20.532], [9.444, 4.561, 18.865], [8.719, 4.558, 22.493], [0.348, 8.166, 16.642], [2.175, 6.304, 22.119], [6.278, 4.558, 22.543], [0.7, 9.806, 20.731], [9.819, 8.053, 18.817], [7.424, 6.306, 22.119], [2.174, 2.805, 22.119], [1.528, 7.307, 15.35], [7.424, 2.806, 22.119], [1.029, 4.555, 22.547], [3.47, 4.557, 22.487], [4.451, 6.121, 16.677], [4.72, 4.668, 18.768], [8.671, 2.808, 20.535], [8.658, 10.358, 15.094], [2.622, 1.382, 17.547], [3.471, 8.057, 22.49], [10.087, 8.055, 21.019], [4.838, 4.558, 21.015], [4.894, 0.921, 18.891], [9.861, 6.396, 16.899], [7.564, 6.868, 13.766], [8.589, 6.385, 18.408], [0.699, 6.305, 20.732], [9.679, 8.534, 15.032], [4.94, 2.507, 16.066], [1.615, 9.432, 17.716], [0.698, 2.805, 20.734], [6.081, 1.037, 17.18], [7.264, 5.692, 16.753], [4.597, 10.067, 16.685], [1.031, 8.055, 22.544], [2.176, 9.804, 22.118], [10.087, 4.555, 21.02], [9.937, 5.146, 14.76], [8.72, 8.057, 22.494], [8.72, 1.056, 22.492], [7.231, 7.896, 18.48], [8.373, 9.622, 18.459], [4.838, 1.058, 21.016], [0.572, 4.589, 16.396], [5.949, 9.808, 20.728], [6.991, 3.172, 17.61], [8.671, 6.309, 20.534], [7.216, 9.727, 16.687], [4.459, 6.415, 11.281], [4.232, 8.09, 18.654], [5.679, 8.088, 16.822], [10.214, 2.814, 16.969], [2.051, 3.76, 15.423], [5.448, 7.994, 14.612], [2.446, 6.072, 11.521], [6.0, 4.5, 14.768], [7.54, 0.945, 18.576], [2.93, 1.794, 15.218], [0.165, 7.371, 13.474], [5.115, 5.459, 13.064], [6.177, 2.39, 14.056], [2.928, 5.68, 14.609], [2.318, 0.736, 11.724], [3.464, 8.336, 13.922]]}, "notes_on_the_results": {"known_limit": "Where our DFT code holds a lanthanide's 4f shell in the core, it uses pslibrary's PAW files with an added f projector. That projector was set by agreement with VASP, so a repeat in VASP isn't wholly independent. "}, "run_times": ["melt and quench of 2 cells with the learned potential PET-MAD, 64 runs (160 atoms): 2,062 to 4,887 s each on 4 vCPUs (AMD EPYC, Intel Xeon).", "r²SCAN relaxation in our DFT code, 120 runs (160 atoms): 135 to 909 s each on 16 vCPUs (AMD EPYC, Intel Xeon).", "HSE06 single point in our DFT code, 3 runs (160 atoms): 547 to 818 s each on 16 vCPUs (AMD EPYC)."]}